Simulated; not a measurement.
{"formula": "In2MoO6", "space_group": "P4_2/mnm", "property": "Seebeck coefficient against doping and temperature", "of": {"carriers": "electrons"}, "method": {"name": "Boltzmann equation at a constant relaxation time, on r²SCAN's bands with spin–orbit coupling", "program": "The DFT code and BoltzTraP2 26.3.1", "known_error": "In our only tests with gaps over 1 eV in r²SCAN, on three oxides and TiCoSb, whose gaps reach 2.2 eV, it fell short of all 14 measured coefficients, typically by a third. Our checks add no k-points between the lines that a note describes, so a value can occasionally be off by several times what they show, above all where many bands cross near an edge, as in a supercell."}, "notes": ["Each mass is that of one parabolic band with as many electrons and the same conductivity or Seebeck coefficient.", "The values without an axis are for grains of all orientations side by side.", "While one sign of carrier conducts, the coefficient depends on how the relaxation time changes with energy, and not on its length. The second set of values has scattering in proportion to the density of states, which in doped crystals missed measurements by more, nearly always falling short, and sometimes had the wrong sign.", "The highest power factor is sought among the dopings of 10¹⁷ to 10²¹ per cm³ that give the coefficient the carriers' own sign, and leave the Fermi level within 0.5 eV of the gap.", "Doping only moves the Fermi level in the static crystal's bands, which is crude at 10²¹ per cm³. Phonon drag and polarons are left out, and whether the crystal can be so doped or so heated isn't calculated.", "The remaining notes are on the crystal's structure and ground state.", "The gap in r²SCAN is typically 20 to 30% too narrow, by our tests."], "structure": {"cell": {"a": 4.815, "c": 9.549}, "sites": [["In", "4e", 0, 0, 0.3354], ["Mo", "2a", 0, 0, 0], ["O", "4f", 0.2827, 0.2827, 0], ["O", "8j", 0.3118, 0.3118, 0.3505]], "relaxed_in": "r²SCAN", "starting_structure": "a calculated one from the Alexandria database"}, "values": {"net_doping_per_cm3": [1e+18, 1e+19, 1e+20, 1e+21], "seebeck_coefficient_microvolt_per_K": {"300 K": [-457, -263, -102, -29], "600 K": [-554, -357, -175, -61], "900 K": [-615, -418, -229, -90]}, "seebeck_coefficient_with_scattering_by_density_of_states_microvolt_per_K": {"300 K": [-404, -213, -61, 3], "600 K": [-493, -297, -117, 1], "900 K": [-546, -348, -160, -12]}, "seebeck_coefficient_by_axis_microvolt_per_K": {"a": {"300 K": [-453, -259, -98, -23], "600 K": [-547, -350, -168, -54], "900 K": [-605, -409, -220, -85]}, "c": {"300 K": [-460, -266, -105, -32], "600 K": [-559, -362, -180, -64], "900 K": [-621, -424, -235, -93]}}, "conductivity_over_relaxation_time_1e18_per_ohm_m_s": {"300 K": [0.039, 0.39, 3.6, 24], "600 K": [0.035, 0.35, 3.3, 23], "900 K": [0.031, 0.31, 2.9, 21]}, "conductivity_over_relaxation_time_by_axis_1e18_per_ohm_m_s": {"a": {"300 K": [0.026, 0.25, 2.2, 13], "600 K": [0.022, 0.22, 2.0, 12], "900 K": [0.019, 0.18, 1.7, 11]}, "c": {"300 K": [0.066, 0.66, 6.3, 46], "600 K": [0.062, 0.61, 5.9, 44], "900 K": [0.056, 0.55, 5.3, 40]}}, "undoped_seebeck_coefficient_microvolt_per_K": {"600 K": -651, "900 K": -477}, "undoped_seebeck_coefficient_with_scattering_by_density_of_states_microvolt_per_K": {"600 K": -1046, "900 K": -721}, "undoped_seebeck_coefficient_by_axis_microvolt_per_K": {"a": {"600 K": -350, "900 K": -240}, "c": {"600 K": -936, "900 K": -690}}, "undoped_conductivity_over_relaxation_time_1e18_per_ohm_m_s": {"600 K": 1.2e-05, "900 K": 0.0017}, "undoped_conductivity_over_relaxation_time_by_axis_1e18_per_ohm_m_s": {"a": {"600 K": 9e-06, "900 K": 0.0012}, "c": {"600 K": 1.9e-05, "900 K": 0.0027}}, "undoped_carriers_of_each_sign_per_cm3": {"600 K": 270000000000000.0, "900 K": 4.3e+16}, "fermi_level_above_the_conduction_band_bottom_eV": {"300 K": [-0.07, -0.01, 0.09, 0.35], "600 K": [-0.2, -0.08, 0.06, 0.34], "900 K": [-0.36, -0.18, 0.01, 0.31]}, "conductivity_mass_in_electron_masses": {"300 K": [0.72, 0.73, 0.79, 1.2], "600 K": [0.8, 0.81, 0.85, 1.2], "900 K": [0.91, 0.92, 0.96, 1.4]}, "seebeck_mass_in_electron_masses": {"300 K": [0.75, 0.76, 0.79, 0.96], "600 K": [0.8, 0.8, 0.83, 1.0], "900 K": [0.86, 0.86, 0.89, 1.1]}, "highest_power_factor_over_relaxation_time_1e10_W_per_m_K2_s": {"300 K": 3.8, "600 K": 11, "900 K": 19}, "doping_at_that_power_factor_per_cm3": {"300 K": 6e+19, "600 K": 2e+20, "900 K": 4e+20}, "seebeck_coefficient_at_that_power_factor_microvolt_per_K": {"300 K": -135, "600 K": -135, "900 K": -140}, "gap_of_these_bands_eV": 1.34}, "ground_state": {"method": "r²SCAN", "program": "dft", "energy_above_hull_meV_per_atom": 79, "magnetic_order": "none"}, "notes_on_the_results": {"notes": ["The bands have a gap of 1.34 eV, against a gap of 1.34 eV without spin–orbit coupling.", "Within 0.3 eV of their bottom, the conduction bands have minima at Γ (one valley).", "The sums count the calculated bands' states within 1.2 eV of the band edges, with BoltzTraP2's limit on the Fermi function's argument (fd._FD_XMAX) set to 60. For the second set, our script finds the mean squared velocity at each energy in bins of 0.005 meV, on up to eight randomly shifted k-meshes.", "BoltzTraP2 interpolated the bands from 239 k-points that symmetry leaves distinct, and misses further points near the edges by about 1 meV. The crystal's lattice planes lie up to 9.5 Å apart, so each k-point near a band edge was put on a line of 12 across the zone, at right angles to those planes. As a check, the sums were repeated with lines of half as many, and with a Fourier series that is smoother from one line to the next, each time with other random shifts. That changes the given tables of Seebeck coefficients and conductivities by 4% or less, with a coefficient's size taken as at least 86 μV/K and at most 500.", "The undoped values hang on the gap, and the coefficient above all on the assumption that electrons and holes have the same relaxation time. At 600 and 900 K they hold only for a perfect crystal, since a real one's defects can outnumber so few carriers. At 300 K so few carriers cross the gap that they aren't given."]}, "run_times": {"this_property": ["r²SCAN+SOC single point with band energies, 3 runs (18 atoms, 75 k-points): from 13 s (bands at 20 k-points) to 20 s (bands at 49 k-points) on 16 vCPUs (AMD EPYC), summing to 49 s.", "r²SCAN+SOC single point with band energies (18 atoms, 75 k-points, bands at 170 k-points): 1.8 min on 16 vCPUs (Intel Xeon).", "BoltzTraP2, band interpolation and Boltzmann transport, 3 runs (18 atoms, 14 bands): from 22 s to 25 s (both of those: 239 irreducible k-points) on 4 vCPUs (AMD EPYC), summing to 71 s.", "BoltzTraP2, band interpolation and search for valleys (18 atoms, 14 bands, 75 irreducible k-points): 3 s on 4 vCPUs (Intel Xeon).", "Together these used 47 vCPU-minutes."]}}